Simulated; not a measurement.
{"material": "amorphous Ti₀.₆Hf₀.₄O₂ on monolayer WSe₂", "family": "amorphous insulators on monolayer channels", "design": {"channel": "WSe2", "host": "Ti", "guest": "Hf", "share": 0.4, "nitrogen": 0}, "what": "one cell of amorphous Ti₀.₆Hf₀.₄O₂", "formula": "Hf14Ti21O70", "method": "Quenched from the melt with the learned potential PET-MAD, which also gave the vibrations, and relaxed with its cell in r²SCAN (our DFT code). The gap with vibrations is from one snapshot, so its difference from the gap at rest is noisy. A gap is at Γ. It passes over one filled level for every 20 anions, and up to as many empty ones that are spread over fewer than ten atoms. The optical permittivity is from r²SCAN in VASP.", "check_against_measurements": {"summary": "This method failed its check, against 20 barriers for holes by photoemission on MoS₂ and WS₂ of one or more layers. A change of insulator was 1.31 eV off (root mean square), where 0.5 was allowed and predicting no change gives 1.28. The values were 1.0 eV off, and the worst, one each of TiO₂ and ZnO, 2.5 eV. Three changes of channel on silica were 0.95 eV off, against 0.57. Six conduction edges by internal photoemission were from 0.4 eV too low to 1.4 eV too high. These figures are from before hydrogen was tethered to the anions in the melt. The channel's gap, which the barrier for electrons subtracts, is unchecked, as are the density, the permittivity and the bonds.", "properties": {}}, "caveats": ["By our own rule, a cell is partly crystallised if its cations' strongest Bragg peak is over half a perfect crystal's. Glassy ones have 0.15 to 0.4 of it, and some lie between.", "The hybrid's gaps of these glasses can miss those of real films by about 2 eV either way. Silica's is 9.9 eV against a measured 8.9 (Afanas'ev and Stesmans, 2000)."], "quench_ps": 14.1, "partly_crystallised": false, "density_g_cm3": 5.791, "optical_permittivity_zz": 4.647, "gap_ev": {"r2scan": 3.595, "hse06": 4.82, "dielectric_dependent_pbe0": 5.25, "dielectric_dependent_pbe0_with_vibrations": 5.041}, "cations": {"Hf": {"anions_around": 6.357, "median_bond_angstrom": 2.103}, "Ti": {"anions_around": 5.524, "median_bond_angstrom": 1.944}}, "largest_force_left_ev_angstrom": 0.029, "structure_from_learned_potential": {"lattice_angstrom": [[10.995, 0.0, 0.0], [0.0, 10.995, 0.0], [0.0, 0.0, 10.995]], "sites_fractional": [["O", 0.5139, 0.1863, 0.2164], ["Hf", 0.2782, 0.0706, 0.8908], ["Ti", 0.8989, 0.2147, 0.381], ["O", 0.2323, 0.2894, 0.9453], ["Hf", 0.3872, 0.3615, 0.8638], ["O", 0.8095, 0.552, 0.6489], ["O", 0.8609, 0.1648, 0.5369], ["Hf", 0.7294, 0.0266, 0.4953], ["O", 0.6892, 0.2922, 0.0946], ["O", 0.3462, 0.7406, 0.062], ["Ti", 0.8152, 0.4709, 0.3349], ["O", 0.2714, 0.675, 0.6582], ["O", 0.8737, 0.7299, 0.5094], ["Ti", 0.4672, 0.857, 0.0664], ["O", 0.7922, 0.5144, 0.0937], ["O", 0.5829, 0.5928, 0.5936], ["O", 0.0313, 0.231, 0.0922], ["O", 0.6972, 0.0109, 0.0905], ["O", 0.2487, 0.4909, 0.1438], ["Ti", 0.7116, 0.7053, 0.5836], ["O", 0.9906, 0.8226, 0.3495], ["O", 0.0952, 0.4888, 0.5824], ["Ti", 0.4341, 0.1899, 0.361], ["O", 0.7818, 0.3374, 0.7194], ["O", 0.3016, 0.5269, 0.8986], ["O", 0.543, 0.5263, 0.0954], ["O", 0.17, 0.0557, 0.0355], ["Ti", 0.1412, 0.7792, 0.2846], ["O", 0.9105, 0.955, 0.5479], ["O", 0.0217, 0.7301, 0.6932], ["O", 0.0217, 0.463, 0.0507], ["Ti", 0.7629, 0.1822, 0.7848], ["Ti", 0.1636, 0.3436, 0.0801], ["Ti", 0.6503, 0.4485, 0.688], ["O", 0.3892, 0.0232, 0.6411], ["O", 0.3041, 0.0837, 0.3566], ["O", 0.6318, 0.1585, 0.8741], ["O", 0.8763, 0.3308, 0.2516], ["Ti", 0.552, 0.4957, 0.4329], ["O", 0.2383, 0.6373, 0.3377], ["Ti", 0.5448, 0.8305, 0.3769], ["O", 0.5022, 0.6756, 0.3794], ["O", 0.1995, 0.9159, 0.2372], ["O", 0.5508, 0.1058, 0.451], ["O", 0.6656, 0.1065, 0.6514], ["O", 0.0326, 0.2841, 0.6497], ["Ti", 0.9482, 0.426, 0.6318], ["Hf", 0.5757, 0.1418, 0.0439], ["O", 0.4379, 0.384, 0.3033], ["O", 0.3751, 0.2579, 0.5216], ["Ti", 0.2857, 0.4655, 0.3215], ["Hf", 0.9928, 0.079, 0.9542], ["O", 0.8484, 0.6661, 0.9319], ["O", 0.6545, 0.4258, 0.3007], ["Ti", 0.5528, 0.3777, 0.1609], ["Ti", 0.0113, 0.8259, 0.5367], ["O", 0.1742, 0.1467, 0.5591], ["Hf", 0.49, 0.1744, 0.6419], ["O", 0.2653, 0.3926, 0.7079], ["O", 0.6099, 0.3794, 0.5266], ["Ti", 0.2017, 0.3185, 0.5668], ["Ti", 0.2405, 0.6263, 0.0288], ["O", 0.3859, 0.1858, 0.8007], ["O", 0.118, 0.9338, 0.6454], ["O", 0.5227, 0.3479, 0.7343], ["Ti", 0.8083, 0.9607, 0.1928], ["Hf", 0.1748, 0.5536, 0.7469], ["O", 0.4705, 0.3067, 0.0176], ["O", 0.186, 0.3712, 0.4041], ["Hf", 0.3318, 0.6906, 0.4897], ["O", 0.7291, 0.8764, 0.3371], ["O", 0.7611, 0.7591, 0.7277], ["Ti", 0.8385, 0.7337, 0.3358], ["Hf", 0.9433, 0.6317, 0.0873], ["O", 0.1131, 0.1105, 0.8137], ["Hf", 0.2693, 0.9889, 0.5205], ["Hf", 0.8711, 0.341, 0.0693], ["Hf", 0.1505, 0.0964, 0.2146], ["O", 0.1801, 0.817, 0.4668], ["O", 0.4363, 0.0161, 0.0052], ["O", 0.88, 0.3948, 0.4661], ["O", 0.6413, 0.854, 0.5332], ["Hf", 0.0117, 0.0953, 0.6476], ["O", 0.7251, 0.6147, 0.3984], ["O", 0.2414, 0.2549, 0.1969], ["Ti", 0.1227, 0.8335, 0.8103], ["O", 0.2683, 0.898, 0.8455], ["O", 0.6338, 0.5299, 0.8379], ["O", 0.9513, 0.0137, 0.1333], ["O", 0.5883, 0.775, 0.9975], ["Hf", 0.664, 0.6112, 0.9893], ["O", 0.8858, 0.0656, 0.7802], ["O", 0.0121, 0.8979, 0.9034], ["O", 0.1355, 0.6783, 0.8949], ["O", 0.0373, 0.1422, 0.3512], ["O", 0.4038, 0.8632, 0.4616], ["O", 0.503, 0.8803, 0.2235], ["O", 0.8639, 0.221, 0.9332], ["Ti", 0.8865, 0.6532, 0.7686], ["O", 0.3771, 0.5105, 0.4717], ["O", 0.9882, 0.5064, 0.7835], ["O", 0.7917, 0.0943, 0.3259], ["O", 0.8411, 0.7797, 0.1634], ["O", 0.9255, 0.5908, 0.277], ["O", 0.1096, 0.6988, 0.1335]]}, "structure_after_r2scan": {"lattice_angstrom": [[10.893, 0.177, -0.076], [0.177, 11.024, 0.047], [-0.076, 0.047, 11.046]], "sites_fractional": [["O", 0.513, 0.1836, 0.216], ["Hf", 0.2812, 0.0705, 0.8909], ["Ti", 0.8981, 0.21, 0.3789], ["O", 0.236, 0.2832, 0.9474], ["Hf", 0.3875, 0.3573, 0.8615], ["O", 0.8065, 0.556, 0.6523], ["O", 0.8603, 0.1677, 0.5349], ["Hf", 0.7278, 0.0283, 0.4956], ["O", 0.6913, 0.2883, 0.0995], ["O", 0.345, 0.7355, 0.0621], ["Ti", 0.8172, 0.4715, 0.3361], ["O", 0.2739, 0.6702, 0.6562], ["O", 0.8745, 0.7311, 0.51], ["Ti", 0.4603, 0.8565, 0.0645], ["O", 0.7903, 0.5141, 0.0921], ["O", 0.5785, 0.5992, 0.5906], ["O", 0.0347, 0.2296, 0.0938], ["O", 0.7066, 0.0096, 0.0895], ["O", 0.2495, 0.4876, 0.1466], ["Ti", 0.7102, 0.7068, 0.5831], ["O", 0.9873, 0.8254, 0.3511], ["O", 0.0906, 0.4915, 0.5823], ["Ti", 0.4291, 0.1911, 0.3572], ["O", 0.7804, 0.341, 0.7207], ["O", 0.2987, 0.5204, 0.8999], ["O", 0.5398, 0.5245, 0.0913], ["O", 0.1745, 0.0538, 0.0353], ["Ti", 0.1379, 0.779, 0.2839], ["O", 0.9085, 0.9558, 0.5514], ["O", 0.023, 0.7312, 0.6954], ["O", 0.0226, 0.4608, 0.0532], ["Ti", 0.7608, 0.1861, 0.7869], ["Ti", 0.1671, 0.3405, 0.0809], ["Ti", 0.6452, 0.452, 0.6874], ["O", 0.3922, 0.0222, 0.6381], ["O", 0.304, 0.081, 0.3578], ["O", 0.6321, 0.1592, 0.8775], ["O", 0.8805, 0.3307, 0.2537], ["Ti", 0.5529, 0.4975, 0.4279], ["O", 0.2364, 0.6383, 0.3399], ["Ti", 0.5431, 0.8301, 0.3721], ["O", 0.5019, 0.6758, 0.3718], ["O", 0.2015, 0.9116, 0.237], ["O", 0.5511, 0.1092, 0.449], ["O", 0.6675, 0.1089, 0.6513], ["O", 0.0321, 0.286, 0.6508], ["Ti", 0.9454, 0.4293, 0.6335], ["Hf", 0.5785, 0.1392, 0.0468], ["O", 0.4386, 0.3823, 0.3029], ["O", 0.3719, 0.2593, 0.5192], ["Ti", 0.2838, 0.4672, 0.3224], ["Hf", 0.995, 0.0794, 0.9546], ["O", 0.8446, 0.6654, 0.9323], ["O", 0.6549, 0.43, 0.2978], ["Ti", 0.5518, 0.3766, 0.16], ["Ti", 0.0123, 0.8262, 0.5388], ["O", 0.1727, 0.147, 0.5589], ["Hf", 0.4879, 0.1737, 0.6403], ["O", 0.2623, 0.3905, 0.7071], ["O", 0.614, 0.3848, 0.5267], ["Ti", 0.1981, 0.3195, 0.5662], ["Ti", 0.2401, 0.6233, 0.0295], ["O", 0.3868, 0.1835, 0.7978], ["O", 0.1195, 0.9335, 0.6469], ["O", 0.522, 0.347, 0.7314], ["Ti", 0.817, 0.9575, 0.1947], ["Hf", 0.1737, 0.5554, 0.7457], ["O", 0.4724, 0.3067, 0.017], ["O", 0.183, 0.3752, 0.4036], ["Hf", 0.3349, 0.6909, 0.4905], ["O", 0.7268, 0.8734, 0.3321], ["O", 0.7591, 0.7636, 0.7263], ["Ti", 0.8383, 0.7327, 0.338], ["Hf", 0.9415, 0.6299, 0.0893], ["O", 0.1131, 0.1105, 0.8137], ["Hf", 0.2688, 0.9887, 0.5206], ["Hf", 0.8722, 0.3406, 0.0715], ["Hf", 0.1522, 0.0937, 0.2137], ["O", 0.1797, 0.818, 0.4677], ["O", 0.4394, 0.018, 0.0047], ["O", 0.8792, 0.3963, 0.4688], ["O", 0.641, 0.8569, 0.5279], ["Hf", 0.0113, 0.0977, 0.6483], ["O", 0.7277, 0.6151, 0.4002], ["O", 0.2453, 0.2499, 0.1993], ["Ti", 0.1251, 0.8364, 0.8117], ["O", 0.272, 0.8966, 0.8497], ["O", 0.6254, 0.5325, 0.8364], ["O", 0.959, 0.0146, 0.1358], ["O", 0.5865, 0.7769, 0.0003], ["Hf", 0.6584, 0.6099, 0.9873], ["O", 0.8862, 0.0691, 0.7804], ["O", 0.0128, 0.8994, 0.9048], ["O", 0.1371, 0.6799, 0.8943], ["O", 0.039, 0.1355, 0.3515], ["O", 0.4043, 0.8612, 0.4616], ["O", 0.4976, 0.8834, 0.2199], ["O", 0.8649, 0.2243, 0.934], ["Ti", 0.8864, 0.6569, 0.7717], ["O", 0.3795, 0.5107, 0.4688], ["O", 0.9895, 0.5082, 0.7849], ["O", 0.7936, 0.0896, 0.3269], ["O", 0.8455, 0.7804, 0.1636], ["O", 0.9255, 0.589, 0.2769], ["O", 0.1082, 0.6969, 0.1339]]}, "run_times": ["r²SCAN and HSE06 on the channel in our DFT code, 2 runs (3 to 12 atoms): 24 to 45 s each on 16 vCPUs (AMD EPYC, Intel Xeon).", "melt, quench and vibrations of the glass with PET-MAD, 6 runs (105 atoms): 894 to 1,101 s each on 4 vCPUs (Intel Xeon).", "r²SCAN relaxation of the glass in our DFT code, 6 runs (105 atoms): 194 to 494 s each on 16 vCPUs (AMD EPYC).", "levels of the glass in our DFT code, once with HSE06 and twice with dielectric-dependent PBE0, 6 runs (105 atoms): 345 to 821 s each on 16 vCPUs (AMD EPYC, Intel Xeon).", "melt and quench of the film with PET-MAD, 16 runs (132 atoms): 2,167 to 2,782 s each on 4 vCPUs (AMD EPYC).", "relaxation of the sheet on the film with PET-MAD and D3, 16 runs (168 atoms): 325 to 737 s each on 4 vCPUs (AMD EPYC, Intel Xeon).", "r²SCAN+rVV10 relaxation of the stack in our DFT code, 16 runs (168 atoms): 107 to 567 s each on 16 vCPUs (AMD EPYC, Intel Xeon)."]}